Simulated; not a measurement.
{"formula": "Na2YbMoO4(PO4)", "space_group": "Ibca", "property": "lattice thermal conductivity", "of": {"temperature_K": 300}, "method": {"name": "the phonons' Boltzmann equation by relaxation times, with three-phonon and isotope scattering but none by spins, and wave-like tunnelling between branches, on forces from r²SCAN", "program": "The DFT code and phono3py 4.13, with our own scripts for the force constants", "known_error": "In our tests near 300 K, some in PBEsol, crystals that were too anharmonic for this method or had imaginary modes came out at 0.3 to 4 times the measured value."}, "notes": ["The crystal is taken as perfectly ordered, and any mixing of its elements on one kind of site, as in a solid solution, would usually lower the conductivity, and greatly if their masses differ widely.", "The forces are those of the ferromagnetic state that was calculated, at 0 K. Heat that the spins carry is left out, and so is their scattering of phonons. That scattering would lower the lattice's part, above all where the spins are disordered. In our test at 300 K, MnF₂, MnO and MnTe, and NiO and Fe₂O₃ with a U, came out at 0.7 to 1.4 times their measured conductivities, but Cr₂O₃ at 3.4 times.", "Wavevectors q are in the reciprocal axes of the conventional cell.", "The values leave out spin–orbit coupling.", "The remaining notes are on the crystal's structure and ground state.", "r²SCAN binds trivalent Yb too weakly, by about 0.6 eV for each Yb atom beyond its usual error, and divalent YbCl₂ by 0.4, in our tests against measurement. It also puts Yb's filled 4f levels too high, which narrows the gap of a compound of divalent Yb or closes it.", "Beside the open 4f shell of trivalent Ce, Eu or Yb, the gap in r²SCAN usually opens at the 4f levels, and was 4 to 8 times too narrow in our tests on five oxides.", "With spin–orbit coupling a gap in r²SCAN is usually too narrow, so it needn't be nearer the real one than the gap without.", "r²SCAN can choose the wrong magnetic order, or give one to a crystal that really has none."], "caution": "Some of these results are doubtful; see the notes after them.", "values": {"conductivity_W_per_m_K": null}, "structure": {"cell": {"a": 6.806, "b": 12.002, "c": 17.918}, "sites": [["Na", "16f", 0.0085, 0.0577, 0.1535], ["Yb", "8d", 0.25, 0.3217, 0], ["Mo", "8e", 0, 0.25, 0.3231], ["P", "8d", 0.25, 0.0686, 0], ["O", "16f", 0.0422, 0.1302, 0.7694], ["O", "16f", 0.0737, 0.1487, 0.0079], ["O", "16f", 0.2116, 0.2256, 0.3797], ["O", "16f", 0.2375, 0.0078, 0.5684]], "relaxed_in": "r²SCAN", "starting_structure": "a calculated one from the Materials Project"}, "ground_state": {"method": "r²SCAN", "program": "dft", "energy_above_hull_meV_per_atom": 14, "magnetic_order": "ferromagnetic", "kind_of_order_is_decided_in_this_method": false}, "notes_on_the_results": {"notes": ["The conductivity isn't settled, since the fitted force constants give imaginary phonons, among them one of 11i cm⁻¹ at q = (1/3, 0, 1) (in the Brillouin zone of Ibca), with 54% of its kinetic energy on Na, 20% on Mo and 19% on O, so the crystal may be unstable at 0 K in this method, though the error from the fit or the k-points can be as large in a soft mode.", "With the imaginary modes simply left out, phono3py gives 0.87 W/(m K) at 300 K, as a mean over directions, with principal values from 0.84 to 0.90. That is by relaxation times and tunnelling, and without four-phonon scattering. It may be far off, and counts as no value. In our test in DFT, five real crystals with modes of up to 110i cm⁻¹ came out at 0.3 to 1.9 times their measured conductivities.", "Its stability wasn't tested further by a spectrum from frozen waves.", "The remaining notes are on the crystal's structure and ground state.", "The magnetic order is undecided, since the lowest states are too close to rank with confidence.", "The ground state's band edges weren't searched for again with spin–orbit coupling, so its gap with that may be too wide."]}, "run_times": {"this_property": ["Drawing of randomly displaced supercells: 4 s on 4 vCPUs (Intel Xeon).", "r²SCAN single point, 40 runs (spin-polarised): from 1.9 min (156 atoms, 4 k-points) to 17 min (260 atoms, 2×2×2 k-mesh) on 16 vCPUs (Intel Xeon), summing to 4.0 h.", "PBEsol+U single point, 2 runs (52 atoms, 16 k-points, spin-polarised): 2.1 to 5.6 min each on 4 vCPUs (Intel Xeon).", "PBEsol+U single point (52 atoms, 72 k-points, spin-polarised): 91 s on 16 vCPUs (Intel Xeon).", "PBEsol+U search for the lowest filling of the orbitals (52 atoms, 9 k-points, spin-polarised, light settings): 9.4 min on 16 vCPUs (Intel Xeon).", "PBEsol+U relaxation (52 atoms, 16 k-points, spin-polarised, 7 steps): 5.1 min on 16 vCPUs (Intel Xeon).", "PBEsol+U single point with band energies, 2 runs (52 atoms, 72 k-points, spin-polarised): 2.6 min (bands at 11 k-points) and 3.4 min (bands at 37 k-points) on 16 vCPUs (Intel Xeon).", "PBEsol+U DFPT permittivity and Born charges with their ground state (52 atoms, 24 k-points, spin-polarised): 69 min on 16 vCPUs (Intel Xeon).", "phono3py, harmonic phonons, after a fit of force constants to given forces (52 atoms, 90 q-points): 3.6 min on 16 vCPUs (AMD EPYC).", "phono3py, phonon Boltzmann transport by relaxation times with three-phonon scattering, after a fit of force constants to given forces (52 atoms, 90 q-points): 8.9 min on 16 vCPUs (AMD EPYC).", "Together these used 92 vCPU-hours."]}}